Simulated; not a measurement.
{"conductor": "Al3Sc (L12)", "grain_boundary": "asymmetric 45.0° boundary (4 -4 1)/(-1 -14 10) (Σ99)", "series": ["Asymmetric high-angle grain boundaries in Al3Sc (L12)", "The asymmetric 45.0° boundary (4 -4 1)/(-1 -14 10) (Σ99) in cubic conductors"], "method_of_the_energies": "Plane-wave PAW DFT in our DFT code, at 0 K, without vibrations or spin–orbit coupling. The periodic cell has 556 atoms, and two boundaries about 17 Å apart, which an inversion makes alike. r²SCAN relaxed its atoms (to 0.015 eV/Å, on a coarser mesh, and without the program's test for saddles) and its third vector. The energies are single points on a mesh of 8 k-points in the whole zone, in a single layer along the normal, with a Gaussian smearing of 0.15 eV extrapolated to none, and with the search for lower electronic states on. Those in PBEsol and RPBE are on r²SCAN's structures, scaled evenly to each method's own bulk volume. The plane waves fade out smoothly around 450 eV in r²SCAN, 450 eV in PBEsol and 450 eV in RPBE. The boundary's energy is the excess over the perfect crystal, on the same k-points in the plane, so that much of their error cancels.", "method_of_the_resistance": "Landauer transmission at zero bias between two semi-infinite perfect crystals, from plane-wave PAW DFT in our DFT code, in r²SCAN, PBEsol and LAK (the meta-GGA of Lebeda, Aschebrock and Kümmel), all on one structure. The junction's potential comes from a slab of 788 atoms, with about 15 Å or more of each crystal, k-points that span 38 Å or more, a Gaussian smearing of 0.1 eV and no search for lower electronic states. Each crystal's potential comes from a bulk run of its own. The plane waves fade out smoothly around 330 eV in r²SCAN, 300 eV in PBEsol and 570 eV in LAK. The conductance per area, G, is averaged over the electrons' energies at 300 K, with the atoms at rest, and is summed over 20 inequivalent k-points in r²SCAN, on a fixed mesh of 6×6. With G₁ and G₂ the perfect crystals' ballistic conductances, the specific resistance is 1/G − (1/G₁ + 1/G₂)/2, a formula that takes the arriving electrons' directions to be randomised. 1 fΩ m² is 10⁻¹⁵ Ω m². The junction is one boundary of the periodic cell, cut midway to the next on each side, and not relaxed again. The program's second, refined self-consistent run was left out.", "structure_found_by": "Learned potentials only proposed the structures. 4 independent searches, and one more from their best, made 6,273 trials on the learned NEP89 and PET-MAD-XS, many with annealing, that varied the grains' slide and the boundary's number of atoms, and exchanged unlike atoms, at the crystal's own composition. The learned PET-MAD ranked the best, and another learned potential annealed the lowest again. r²SCAN relaxed 27 candidates, and this is the lowest that ended soundly, as the relaxation's mesh ranked them. No larger repeat was tried, and the search kept the boundary to a layer about 10 Å thick.", "tests": "These tests began from our usual meshes, which have a single layer of k-points along the normal. We tested one randomly drawn high-angle boundary in each of nine conductors, in r²SCAN. Grains about 1.7 times as thick changed the energy by at most 3%. Outside MoSi2, they changed the resistance by 4% in Cu and by under 2% in the rest. In six, 18 Å of each crystal in place of 11, and a finer sum over k-points, each changed the resistance by under 1%. MoSi2's changed by 7% with a longer slab and by 2% with a finer sum. Searches twice as long, from other seeds, changed the energy by at most 1.9% for eight boundaries in elemental metals and eight in compounds, but two of their resistances by 5 and 9%. For one boundary each in CoAl, RhAl, IrAl, NiSi and NiSi2, 22 Å of each crystal in place of 15 changed the resistance by at most 0.4%, though a crystal's potential had strayed by up to 0.5 eV. On 15 ordered grain boundaries in 11 conductors, 25 Å of each crystal in the slab changed the resistance by at most 0.5%. As a second code, SIESTA with TBtrans repeated 21 of our smaller general boundaries and faults in PBEsol, on the same structures and by the same formula. Of those, 9 had guests, and all were drawn at random. Our DFT code's whole resistance differed from SIESTA's by a median 0.9%, and by at most 19%.", "lab_check": "We found no usable measurement of the resistance of a boundary or fault in such a compound. On elemental metals' clean boundaries this method missed its lab check, as in earlier studies, since real polycrystals resisted up to several times as much. These energies haven't been compared with measurements.", "geometry": {"chosen": "At random, from the boundaries with unlike planes on the two sides that fit a small periodic cell, are turned by over 15° and lie over 10° from a symmetric one, leaving out those near Σ3 to Σ11. It stands for a general boundary, but isn't a draw from a real film's.", "lower grain": {"plane": "(4 -4 1)", "along_x": "[0 -1 -4]"}, "upper grain": {"plane": "(-1 -14 10)", "along_x": "[-2 -2 -3]"}, "disorientation_deg": 45.0, "that_smallest_equivalent_rotation's_axis_from_the_boundary's_normal_deg": 90, "sigma": 99, "largest_strain_of_either_grain_in_the_plane_percent": 0.0, "r²SCAN_lattice_constants_A": [4.087, 4.087, 4.087]}, "energy_J_m2": {"r²SCAN": 1.23, "PBEsol": 1.2, "RPBE": 1.03}, "resistance": {"r²SCAN": {"specific_resistance_fOhm_m2": 2.05, "conductance_per_fOhm_m2": 0.2628, "perfect_crystal's_ballistic_conductance_per_fOhm_m2": {"lower grain": 0.566, "upper grain": 0.57}, "percent_of_channels_reflected": {"lower grain": 53.6, "upper grain": 53.9}, "percent_that_must_reflect_for_want_of_a_channel_at_the_same_wavevector_of_this_cell": {"lower grain": 6.0, "upper grain": 7.0}, "change_in_the_resistance_on_every_other_k_point_percent": 0.0}, "PBEsol": {"specific_resistance_fOhm_m2": 2.01, "conductance_per_fOhm_m2": 0.2655, "perfect_crystal's_ballistic_conductance_per_fOhm_m2": {"lower grain": 0.569, "upper grain": 0.573}, "percent_of_channels_reflected": {"lower grain": 53.3, "upper grain": 53.6}, "percent_that_must_reflect_for_want_of_a_channel_at_the_same_wavevector_of_this_cell": {"lower grain": 7.0, "upper grain": 7.0}, "change_in_the_resistance_on_every_other_k_point_percent": -0.1}, "LAK": {"specific_resistance_fOhm_m2": 2.07, "conductance_per_fOhm_m2": 0.2609, "perfect_crystal's_ballistic_conductance_per_fOhm_m2": {"lower grain": 0.565, "upper grain": 0.569}, "percent_of_channels_reflected": {"lower grain": 53.8, "upper grain": 54.2}, "percent_that_must_reflect_for_want_of_a_channel_at_the_same_wavevector_of_this_cell": {"lower grain": 6.0, "upper grain": 7.0}, "change_in_the_resistance_on_every_other_k_point_percent": -0.3}}, "its_range_across_methods_as_percent_of_their_mean": 2.7, "resistivity_that_one_such_boundary_across_a_line_every_10_nm_would_add_uOhm_cm": {"r²SCAN": 20.5, "PBEsol": 20.1, "LAK": 20.7}, "resistance_over_that_of_a_wall_that_scatters_every_electron_at_random": {"r²SCAN": 1.2, "PBEsol": 1.1, "LAK": 1.2}, "copper_by_the_same_methods": {"of": "the same boundary", "specific_resistance_fOhm_m2": {"r²SCAN": 0.194, "PBEsol": 0.194, "LAK": 0.2}, "this_one's_over_that": {"r²SCAN": 11, "PBEsol": 10, "LAK": 10}}, "another_form_of_this_boundary": {"about": "In r²SCAN, the highest form on which one of the searches ended, as the relaxation's mesh ranked them.", "energy_J_m2": 1.27, "specific_resistance_fOhm_m2": 2.17}, "the_boundary": {"about": "In r²SCAN, against the perfect crystal with as many atoms. An atom is disturbed if its dozen or so nearest neighbours lie, as a root mean square, over 0.29 Å from their places on either side, where one of the wrong element counts as missing.", "repeat's_area_A2": 287.8, "excess_volume_A3_per_A2": 0.5, "disturbed_atoms_per_nm2": 32.7, "thickness_of_their_layer_A": 8.3, "change_in_pairs_within_3.49_A_per_nm2": {"Al–Al": -10.1, "Al–Sc": -9.7, "Sc–Sc": 1.7}, "shortest_distances_A": {"Al–Al": {"here": 2.51, "in_the_bulk": 2.89}, "Al–Sc": {"here": 2.73, "in_the_bulk": 2.89}, "Sc–Sc": {"here": 3.05, "in_the_bulk": 4.09}}, "roomiest_hole's_distance_to_its_atoms_A": {"here": 2.39, "in_the_bulk": 2.04}}, "structure": {"repeat_in_the_plane_A": [[16.8495, 0.0, 0.0], [-2.9734, 17.0811, 0.0]], "lower_crystal": {"fills_the_heights_below_A": -0.178, "vectors_A": [[-0.9911, 5.6937, 0.0], [-16.8495, 0.0, 0.0], [-3.9646, -0.6901, 0.7114]], "atoms_A": [["Sc", 7.434, 5.694, 0.0], ["Al", 4.956, 6.729, -1.067], ["Al", 5.451, 6.815, 1.778], ["Al", 6.938, 8.541, 0.0]]}, "atoms_between_A": [["Sc", 7.437, 5.682, -0.038], ["Al", 7.929, 2.837, -0.023], ["Al", 6.938, 8.541, 0.0], ["Sc", 8.425, 0.0, 0.0], ["Al", 5.947, 14.245, 0.023], ["Sc", 6.439, 11.399, 0.038], ["Al", 14.378, 2.51, 0.322], ["Al", 13.87, 5.353, 0.337], ["Al", 11.905, 16.74, 0.337], ["Al", 12.886, 11.032, 0.34], ["Al", 13.376, 8.188, 0.357], ["Al", 12.395, 13.908, 0.364], ["Sc", 3.472, 4.981, 0.684], ["Al", 2.983, 7.853, 0.721], ["Al", 3.966, 2.138, 0.727], ["Sc", 1.481, 16.38, 0.728], ["Al", 1.99, 13.545, 0.74], ["Sc", 2.475, 10.706, 0.763], ["Al", 10.396, 1.819, 1.038], ["Al", 9.422, 7.498, 1.039], ["Al", 9.915, 4.657, 1.044], ["Al", 8.909, 10.36, 1.064], ["Al", 7.921, 16.045, 1.066], ["Al", 8.414, 13.215, 1.104], ["Sc", -0.493, 4.312, 1.391], ["Al", 0.013, 1.459, 1.418], ["Sc", -1.471, 10.001, 1.418], ["Al", -1.007, 7.161, 1.435], ["Al", -1.973, 12.857, 1.463], ["Sc", -2.469, 15.705, 1.471], ["Al", 5.448, 6.808, 1.754], ["Al", 5.955, 3.949, 1.763], ["Al", 6.433, 1.11, 1.796], ["Al", 3.963, 15.359, 1.808], ["Al", 4.948, 9.677, 1.82], ["Al", 4.467, 12.516, 1.829], ["Al", 12.891, 0.783, 2.088], ["Sc", 12.392, 3.626, 2.117], ["Al", 11.905, 6.475, 2.12], ["Sc", 10.41, 15.02, 2.124], ["Al", 10.889, 12.179, 2.127], ["Sc", 11.382, 9.322, 2.131], ["Al", 1.482, 6.129, 2.466], ["Al", 1.992, 3.253, 2.486], ["Al", 1.001, 8.968, 2.519], ["Al", -0.008, 14.652, 2.537], ["Al", 2.498, 0.401, 2.554], ["Al", 0.481, 11.819, 2.556], ["Al", 7.938, 5.768, 2.796], ["Sc", 7.421, 8.629, 2.821], ["Sc", 8.425, 2.926, 2.851], ["Al", 8.908, 0.084, 2.856], ["Al", 6.925, 11.5, 2.919], ["Sc", 6.446, 14.339, 2.926], ["Al", 13.383, 11.136, 3.111], ["Al", 14.879, 2.611, 3.157], ["Al", 14.373, 5.463, 3.19], ["Al", 12.411, 16.814, 3.223], ["Al", 12.89, 14.0, 3.236], ["Al", 13.875, 8.299, 3.243], ["Al", 3.967, 5.074, 3.497], ["Sc", 2.5, 13.617, 3.57], ["Sc", 3.465, 7.929, 3.576], ["Sc", 4.472, 2.23, 3.603], ["Al", 1.974, 16.458, 3.65], ["Al", 2.941, 10.77, 3.663], ["Al", 10.872, 1.904, 3.858], ["Al", 9.358, 10.476, 3.863], ["Al", 8.437, 16.149, 3.88], ["Al", 9.91, 7.587, 3.886], ["Al", 10.434, 4.723, 3.907], ["Al", 8.946, 13.312, 4.073], ["Al", -0.001, 4.413, 4.204], ["Al", -0.907, 10.075, 4.285], ["Sc", 0.514, 1.553, 4.301], ["Sc", -0.49, 7.282, 4.308], ["Al", -2.01, 15.774, 4.387], ["Sc", -1.546, 12.923, 4.401], ["Al", 5.958, 6.897, 4.544], ["Al", 6.479, 4.026, 4.633], ["Al", 5.428, 9.753, 4.674], ["Al", 6.9, 1.153, 4.684], ["Al", 4.382, 15.495, 4.724], ["Al", 4.964, 12.659, 4.738], ["Sc", 13.387, 0.914, 4.849], ["Sc", 11.432, 12.182, 4.893], ["Al", 11.827, 9.351, 4.957], ["Al", 10.9, 15.097, 4.997], ["Al", 12.883, 3.771, 5.011], ["Sc", 12.361, 6.556, 5.042], ["Al", 1.963, 6.169, 5.217], ["Al", 0.424, 14.696, 5.317], ["Al", 2.512, 3.302, 5.347], ["Al", 0.984, 11.868, 5.446], ["Al", 3.082, 0.445, 5.49], ["Sc", 8.484, 5.841, 5.579], ["Al", 1.539, 8.994, 5.617], ["Al", 7.879, 8.688, 5.649], ["Sc", 9.404, 0.124, 5.675], ["Al", 13.873, 10.936, 5.716], ["Al", 8.892, 3.005, 5.788], ["Al", 7.11, 14.417, 5.837], ["Sc", 7.317, 11.571, 5.846], ["Al", 15.312, 2.727, 5.95], ["Al", 14.897, 5.561, 5.966], ["Al", 12.831, 16.927, 6.153], ["Al", 13.099, 14.17, 6.189], ["Sc", 4.469, 5.182, 6.248], ["Al", 14.282, 8.261, 6.268], ["Al", 2.904, 13.812, 6.377], ["Al", 11.345, 2.012, 6.519], ["Al", 5.063, 2.236, 6.526], ["Sc", 3.513, 10.998, 6.527], ["Al", 4.03, 8.07, 6.554], ["Al", 9.768, 10.41, 6.561], ["Al", 9.092, 16.233, 6.625], ["Al", 10.291, 7.784, 6.812], ["Al", 10.898, 4.815, 6.963], ["Sc", 0.463, 4.41, 6.966], ["Al", 1.033, 1.563, 7.163], ["Sc", -0.643, 10.136, 7.166], ["Al", 6.736, -0.005, 7.258], ["Al", 6.491, 7.034, 7.261], ["Sc", 10.036, 13.458, 7.297], ["Sc", -1.508, 15.733, 7.305], ["Al", 1.406, 15.787, 7.396], ["Al", -0.113, 7.326, 7.475], ["Al", 14.632, 12.524, 7.614], ["Al", 7.012, 4.439, 7.635], ["Al", 13.73, 1.211, 7.648], ["Sc", 12.32, 9.918, 7.714], ["Al", 5.388, 13.251, 7.721], ["Al", 2.303, 6.353, 7.83], ["Sc", 13.516, 4.172, 7.968], ["Al", 3.05, 3.569, 8.168], ["Al", 7.5, 9.603, 8.169], ["Al", 9.014, 1.391, 8.215], ["Sc", 0.587, 13.012, 8.286], ["Al", 12.307, 7.052, 8.376], ["Al", 7.82, 14.785, 8.446], ["Al", 9.086, 6.081, 8.468], ["Al", 3.641, 0.894, 8.615], ["Al", 15.805, 2.682, 8.627], ["Sc", 2.388, 9.2, 8.744], ["Al", 3.091, 14.334, 8.95], ["Al", 11.327, 2.644, 8.958], ["Al", 16.038, 0.05, 8.963], ["Al", 10.042, 11.154, 8.972], ["Al", 10.378, 16.019, 8.979], ["Al", 12.329, 12.625, 9.054], ["Al", 4.975, 10.693, 9.065], ["Al", 14.445, 8.762, 9.182], ["Sc", 4.613, 5.846, 9.217], ["Sc", 6.268, 2.267, 9.258], ["Sc", 5.435, 15.832, 9.438], ["Al", -0.595, 5.337, 9.464], ["Sc", 7.461, 12.164, 9.665], ["Al", -1.899, 14.073, 9.686], ["Al", 8.857, 3.64, 9.702], ["Al", 7.029, 7.305, 9.729], ["Al", 1.385, 1.886, 9.824], ["Al", 0.134, 10.505, 9.861], ["Al", 10.932, 0.102, 9.905], ["Al", 0.466, 15.451, 9.933], ["Sc", 9.623, 8.535, 9.933], ["Al", 2.574, 11.798, 10.147], ["Al", 9.913, 13.594, 10.189], ["Sc", 11.338, 5.055, 10.256], ["Al", 2.15, 6.898, 10.335], ["Sc", 13.506, 1.492, 10.444], ["Al", 2.967, 16.793, 10.465], ["Al", 12.004, 9.976, 10.473], ["Al", 13.931, 6.359, 10.5], ["Al", 4.045, 3.34, 10.57], ["Al", 4.524, 8.317, 10.619], ["Al", 5.005, 13.206, 10.695], ["Sc", 14.423, 11.423, 10.701], ["Sc", 12.393, 14.994, 10.731], ["Al", 6.52, 4.67, 10.876], ["Al", 8.424, 1.134, 11.015], ["Al", -1.963, 16.451, 11.033], ["Al", 6.999, 9.668, 11.042], ["Sc", -0.421, 7.866, 11.051], ["Al", 15.911, 2.927, 11.12], ["Al", 7.422, 14.646, 11.252], ["Al", 0.047, 12.863, 11.288], ["Al", 8.952, 6.088, 11.332], ["Sc", 1.536, 4.341, 11.378], ["Al", 9.429, 11.016, 11.567], ["Al", 10.943, 2.513, 11.591], ["Al", 2.023, 9.334, 11.605], ["Sc", 3.492, 0.746, 11.624], ["Al", 9.921, 16.051, 11.744], ["Al", 11.473, 7.469, 11.745], ["Sc", 2.509, 14.265, 11.78], ["Al", 11.936, 12.436, 11.928], ["Al", 13.409, 3.949, 11.963], ["Al", 4.01, 5.74, 11.982], ["Sc", 4.51, 10.739, 12.095], ["Al", 5.973, 2.126, 12.136], ["Al", 13.965, 8.889, 12.139], ["Al", 15.405, 0.341, 12.245], ["Al", 4.965, 15.681, 12.302], ["Al", -2.434, 13.861, 12.417], ["Al", 15.888, 5.351, 12.421], ["Sc", 6.48, 7.136, 12.433], ["Al", 6.971, 12.117, 12.552], ["Al", -0.465, 10.335, 12.617], ["Sc", 8.46, 3.541, 12.62], ["Al", 1.027, 1.789, 12.733], ["Al", 8.983, 8.523, 12.832], ["Sc", 10.42, -0.013, 12.842], ["Al", 0.024, 15.294, 12.886], ["Al", 1.496, 6.75, 12.981], ["Sc", 9.443, 13.515, 13.035], ["Al", 10.942, 4.953, 13.085], ["Al", 2.015, 11.75, 13.119], ["Al", 3.46, 3.184, 13.232], ["Sc", 11.464, 9.922, 13.294], ["Al", 12.913, 1.391, 13.303], ["Al", 2.496, 16.693, 13.389], ["Al", 3.994, 8.192, 13.427], ["Sc", 13.428, 6.373, 13.5], ["Al", 11.927, 14.903, 13.537], ["Al", 4.49, 13.154, 13.616], ["Al", 5.976, 4.581, 13.692], ["Al", 13.934, 11.348, 13.7], ["Sc", 15.38, 2.801, 13.813], ["Al", 6.491, 9.594, 13.893], ["Al", 7.946, 1.016, 13.901], ["Al", -0.96, 7.809, 13.958], ["Sc", -2.44, 16.311, 13.992], ["Al", 6.961, 14.544, 14.112], ["Al", 8.462, 5.998, 14.165], ["Sc", -0.452, 12.774, 14.209], ["Al", 1.014, 4.223, 14.262], ["Al", 8.968, 10.982, 14.369], ["Al", 10.432, 2.421, 14.395], ["Sc", 1.513, 9.219, 14.466], ["Al", 2.993, 0.643, 14.489], ["Al", 10.949, 7.408, 14.591], ["Al", 9.445, 15.948, 14.61], ["Al", 2.012, 14.178, 14.69], ["Sc", 3.494, 5.639, 14.774], ["Al", 11.445, 12.383, 14.813], ["Al", 12.915, 3.842, 14.839], ["Al", 3.997, 10.627, 14.942], ["Sc", 5.462, 2.054, 14.98], ["Al", 13.434, 8.825, 15.047], ["Al", 14.901, 0.262, 15.085], ["Sc", 4.485, 15.58, 15.186], ["Al", 5.978, 7.056, 15.227], ["Al", 13.918, 13.791, 15.303], ["Al", 15.399, 5.26, 15.309], ["Sc", 6.481, 12.025, 15.422], ["Al", 7.953, 3.46, 15.453], ["Al", -0.957, 10.247, 15.523], ["Al", 0.529, 1.679, 15.571], ["Sc", 8.468, 8.456, 15.679], ["Al", 6.964, 16.98, 15.685], ["Al", -0.463, 15.206, 15.781], ["Al", 1.018, 6.674, 15.803], ["Al", 8.96, 13.423, 15.907], ["Sc", 10.446, 4.875, 15.922], ["Al", 1.519, 11.661, 16.002], ["Al", 2.989, 3.093, 16.06], ["Al", 10.953, 9.861, 16.132], ["Sc", 12.423, 1.3, 16.168], ["Al", 2.005, 16.609, 16.267], ["Al", 3.498, 8.096, 16.269], ["Al", 12.93, 6.288, 16.361], ["Sc", 11.434, 14.822, 16.383], ["Al", 3.995, 13.061, 16.488], ["Al", 5.477, 4.505, 16.521], ["Sc", 13.423, 11.273, 16.603], ["Al", 14.902, 2.71, 16.642], ["Al", 5.985, 9.501, 16.732], ["Al", 7.459, 0.933, 16.747], ["Sc", 15.401, 7.71, 16.836], ["Al", 13.908, 16.233, 16.873], ["Al", 7.963, 5.919, 16.98], ["Al", 6.476, 14.459, 16.98]], "upper_crystal": {"fills_the_heights_above_A": 17.039, "vectors_A": [[-16.8495, 0.0, 0.0], [2.9734, -17.0811, 0.0], [1.9823, -3.5658, 0.2371]], "atoms_A": [["Sc", 10.441, 4.884, 15.913], ["Al", 7.963, 3.475, 15.439], ["Al", 7.963, 5.919, 16.98], ["Al", 8.459, 6.005, 14.134]]}}, "notes_on_the_results": {"doubts": ["In r²SCAN another form, within 0.04 J/m² of this one, resists 6% more."]}, "run_times": ["r²SCAN relaxation of the bulk, in our DFT code (4 atoms): 6 s on 16 vCPUs (AMD EPYC).", "search for the boundary's low forms, on the learned potentials NEP89, PET-MAD-XS and PET-MAD, 5 runs: 12,452 to 12,627 s each on 32 vCPUs (AMD EPYC).", "anneals by molecular dynamics, and relaxations with a learned potential, and not DFT, 3 runs (508 to 556 atoms): 703 to 1,044 s each on one shared H100.", "r²SCAN relaxation of a form of the boundary, in our DFT code, 27 runs (508 to 556 atoms): 19 to 35 s each on one H100.", "r²SCAN single points of the grains' perfect crystals, in our DFT code, 2 runs (4 atoms): 9 to 16 s each on one H100.", "r²SCAN single point of the bicrystal, in our DFT code, 2 runs (556 atoms): 120 to 131 s each on one H100.", "PBEsol relaxation of the bulk, in our DFT code (4 atoms): 6 s on 16 vCPUs (AMD EPYC).", "PBEsol single point of the bicrystal, in our DFT code (556 atoms): 46 s on one H100.", "PBEsol single points of the grains' perfect crystals, in our DFT code (4 atoms): 16 s on one H100.", "RPBE relaxation of the bulk, in our DFT code (4 atoms): 6 s on 16 vCPUs (AMD EPYC).", "RPBE single point of the bicrystal, in our DFT code (556 atoms): 50 s on one H100.", "RPBE single points of the grains' perfect crystals, in our DFT code (4 atoms): 14 s on one H100.", "r²SCAN transmission in our DFT code, 2 runs (788 atoms): 622 to 640 s each on one H100.", "PBEsol transmission in our DFT code (788 atoms): 608 s on one H100.", "LAK transmission in our DFT code (788 atoms): 2,556 s on one H100."]}